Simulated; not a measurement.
{"formula": "ZrNbO4", "space_group": "P2_1/c", "property": "lattice thermal conductivity", "of": {"temperature_K": 300}, "method": {"name": "harmonic phonons by finite displacements in r²SCAN", "program": "Our DFT code for the forces and phonopy 4.13 for the interpolation, with our own scripts for the force constants and sums", "known_error": "In our tests of r²SCAN, 11 of 136 crystals with a measured structure had an imaginary mode, and in 7 crystals whose lowest mode was at 20i to 73i cm⁻¹, VASP's lay within 9 cm⁻¹ of it."}, "notes": ["The electrons are smeared by 0.15 eV, which weakens any anomaly that comes from the Fermi surface.", "The k-points can move a metal's low modes far: in our tests a denser mesh raised one by half in one metal, and made a large imaginary one real in another.", "The spectrum is that of this magnetic state, and weak moments that the real metal lacks could hide an instability.", "Wavevectors q are in the reciprocal axes of the conventional cell.", "The remaining notes are on the crystal's structure and ground state.", "Without a U, r²SCAN can turn an insulating oxide or halide with moments into a metal.", "r²SCAN can give a metal moments that are too large, or that the real one lacks, and can choose the wrong order."], "caution": "Some of these results are doubtful; see the notes after them.", "values": {"conductivity_W_per_m_K": null}, "structure": {"cell": {"a": 5.784, "b": 4.821, "c": 5.814, "beta": 112.94}, "sites": [["Zr", "2a", 0, 0, 0], ["Nb", "2d", 0.5, 0, 0.5], ["O", "4e", 0.1521, 0.1938, 0.3492], ["O", "4e", 0.3557, 0.7083, 0.6515]], "relaxed_in": "r²SCAN", "starting_structure": "a calculated one from the Alexandria database"}, "ground_state": {"method": "r²SCAN", "program": "our DFT code", "energy_above_hull_meV_per_atom": 99, "magnetic_order": "antiferromagnetic"}, "notes_on_the_results": {"notes": ["No conductivity was calculated, since the Boltzmann equation needs every phonon to be real.", "The imaginary modes weren't calculated again with more k-points, although too few can make one where the bands are steep.", "There are imaginary modes at 4 of the 8 wavevectors that were calculated. The lowest calculated mode is 68i cm⁻¹ at q = (1/2, 1/2, 1/2). It has 44% of its kinetic energy on Nb, 34% on O and 23% on Zr. O moves furthest. So in r²SCAN the crystal would distort at 0 K, but that functional can invent such a mode in a magnetic metal. In our test it gave a stable ferromagnet (hcp Co) a mode of about 250i cm⁻¹ in two codes, where PBEsol has a real one at 266 cm⁻¹.", "The remaining notes are on the crystal's structure and ground state.", "Another structure of this formula, one from the Materials Project in space group C2/c, lies 19 meV per atom below the crystal.", "Against the structure on which the magnetic orders were first compared, the lowest one's relaxation shifts atoms by up to 0.05 Å."]}, "run_times": {"this_property": ["Our DFT code, r²SCAN single point, 92 runs (spin-polarised): from 40 s (24 atoms, 240 k-points) to 4.7 min (48 atoms, 120 k-points) on 16 vCPUs (AMD EPYC), summing to 4.4 h.", "phonopy, phonon spectrum and thermal properties from given force constants (12 atoms): 3 s on 4 vCPUs (AMD EPYC).", "phonopy, phonon density of states from given force constants (12 atoms): 2 s on 4 vCPUs (AMD EPYC).", "Together these used 71 vCPU-hours."]}}